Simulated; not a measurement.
{"formula": "TiSb2", "space_group": "I4/mcm", "property": "dilute substitutional solute", "of": {"solute": "Sr"}, "method": {"name": "r²SCAN supercell, relaxed in a fixed cell and corrected for its strain", "program": "dft", "known_error": "In pure non-magnetic metals, plain r²SCAN missed 22 measured heats of solution by 0.13 eV on average and up to 0.5, 32 changes of volume by 0.6 Å³ and up to 3.8, with transition metals' the worst, and 18 bindings with a vacancy by 0.07 eV and up to 0.2, and all three heats at saturation were 0.3 to 0.7 eV too high; no compound was checked."}, "notes": ["One atom of Sr took the place of one of Ti or Sb in a supercell of 48 atoms that repeats every 11.1 Å, and the atoms were relaxed in the fixed cell. Each of two unlike sites was calculated.", "The values leave out spin–orbit coupling."], "caution": "The crystal's structure or ground state is in some doubt; see the notes after the results.", "structure": {"cell": {"a": 6.695, "c": 5.804}, "sites": [["Ti", "4a", 0, 0, 0.25], ["Sb", "8h", 0.1518, 0.6518, 0]], "relaxed_in": "r²SCAN", "starting_structure": "a measured one from the Crystallography Open Database"}, "values": {"replaces": "Ti", "heat_of_solution_from_its_element_eV": 0.16, "chemical_potential_of_the_replaced_atom_for_that_heat_from_its_element_eV": -1.25, "heat_of_solution_at_saturation_eV": 2.58, "change_of_volume_Å3_per_solute_atom": 28.7}, "ground_state": {"method": "r²SCAN", "program": "dft", "energy_above_hull_meV_per_atom": 0, "magnetic_order": "none"}, "notes_on_the_results": {"notes": ["Its heat of solution on Ti is 0.16 eV, counted from fcc Sr (space group Fm-3m, ferromagnetic in r²SCAN, unlike the real metal; the moments lower that metal by about 8 meV per Sr atom). That is for the growth of the host that favours the solute most, with a chemical potential, counted from the element at 0 K, of −1.25 eV for Ti, in equilibrium with elemental Sb. The heat would be 0.99 eV on Sb, in the growth that favours each. So those differences needn't be site preferences. The Sr prefers the site of Ti to that of Sb by 0.95 eV where the host is grown poorest in Ti, and the site of Ti to that of Sb by 0.60 eV where it is poorest in Sb. At saturation the heat on Ti is 2.58 eV, with chemical potentials, counted from the elements at 0 K, of −2.19 eV for Sr and −1.02 eV for Ti, in equilibrium with solid SrSb₂ from the Materials Project. The higher the heat at saturation, the less dissolves.", "With the Sr on Ti, relaxing moves the nearest atoms: 2 Ti by 0.16 Å outwards; 8 Sb by 0.18 Å outwards. The Sr stays on the site, and as nearest neighbours has 2 Ti at 3.06 Å and 8 Sb at 3.11 Å. By the cell's stress and the host's bulk modulus, each atom of Sr would swell the crystal by 28.7 Å³, or 132% of a mean atom's volume. For the fixed cell's strain, 0.15 eV has been taken off its energy there. For a large misfit, larger cells changed the heats by up to 0.2 eV in our three tests, and may change them by more. The Sr itself has next to no moment. The cell has a net moment of 0.51 μB. The host's largest moments, up to 0.37 μB, are on 2 Ti at 2.9 Å from the solute's site. The heat is that of this magnetic state, though a real metal may screen such moments, and the functional may overstate them.", "On Sb the Sr would change the volume by +16.5 Å³, has a moment of 0.13 μB, and has 11 Sb at 3.07 to 3.62 Å and 4 Ti at 3.14 Å.", "No site between the atoms was calculated. Each cell was relaxed again after the Sr had been pushed 0.3 Å off its place, so that no symmetry could hold it. That gained no more than 0.02 eV. A lower form may still have been missed. Zero-point motion and the entropy of vibrations are left out.", "The remaining notes are on the crystal's structure and ground state.", "Learned potentials relaxed some other structures of this formula and put them higher, and DFT didn't calculate them, so one may still be lower."]}, "run_times": {"this_property": ["Choice of a supercell: 2 s on 16 vCPUs (AMD EPYC).", "r²SCAN single point, 3 runs (6 atoms, 1,152 k-points): 14 to 17 s each on 4 vCPUs (AMD EPYC), summing to 47 s.", "r²SCAN single point, 4 runs (48 atoms, spin-polarised): from 36 s (3×3×3 k-mesh) to 4.0 min (144 k-points) on 16 vCPUs (AMD EPYC), summing to 8.3 min.", "r²SCAN relaxation in a fixed cell, 8 runs (48 atoms, 3×3×3 k-mesh): from 30 s (5 steps) to 4.2 min (spin-polarised, 6 steps) on 16 vCPUs, summing to 15 min.", "Together these used 6.3 vCPU-hours.", "Its runs, timed or not, include those on the perfect crystal, but not any shared ones behind its elements' energies and its competing phases."]}}